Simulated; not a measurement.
{"material": "rutile TiO₂ with 2 Al for Ti and 1 O vacancy in 8 formula units, in the lowest arrangement found, as a (110) film clamped to the lattice of SnO₂", "wanted": "its permittivity, soft modes and gap, as a capacitor's dielectric", "series": ["rutile TiO₂ with n times 2 Al for Ti and 1 O vacancy, in the lowest arrangement found, as a (110) film clamped to the lattice of SnO₂: the share changes", "rutile TiO₂ with 2 Al for Ti and 1 O vacancy in 8 formula units, in the lowest arrangement found, as a (110) film clamped to the lattice of an electrode: the electrode changes", "rutile TiO₂ with 2 Al for Ti and 1 O vacancy in 8 formula units, in the lowest arrangement found, as a (110) film strained towards the lattice of SnO₂: the share of the misfit changes", "rutile TiO₂ with 2 Al for Ti and 1 O vacancy in 8 formula units, in the lowest arrangement found, as a (hkl) film clamped to the lattice of SnO₂: the film's plane changes", "rutile TiO₂ with 2 M for Ti and 1 O vacancy in 8 formula units, in the lowest arrangement found, as a (110) film clamped to the lattice of SnO₂: M changes"], "method": "Plane-wave PAW DFT in VASP 6.6.1 (a patched build, r10), at 0 K and without spin, in a neutral periodic cell, Ti₆Al₂O₁₅. It has a cutoff of 600 eV, mostly the GW potentials, a correction for Pulay stress, and 16 k-points, moved a quarter of a step off Γ. The learned potential PET-MAD relaxed all 16 distinct arrangements of the added and missing atoms, and the film keeps the stress-free cell's. It then searched for distortions from 33 shaken starts, and PBEsol relaxed its lowest minimum. The arrangements had two searches, of which the second and longer favoured symmetric ones, and replaced the first only if PBEsol put it 3 meV per formula unit lower. As the cell repeats, its added Al atoms form endless sheets of sites under 4.7 Å apart. Each functional relaxed the atoms and the lattice itself, and went on downhill wherever a vibration at Γ was unstable, alone or with a strain, whose stiffness was taken from the learned potential. So only distortions with this cell's period were tried. The film is a bulk cell with no surfaces, which can stretch and shear out of its plane. Its strain is counted from the stress-free cell's lattice in the same functional, with the shear that its dopants' order gives it, and is positive in tension. The electrode gives only its lattice, which is relaxed in that functional without spin. The misfit is between the two crystals' lattices, each averaged to its ideal phase's symmetry. Force constants are by central differences: along all 66 directions in PBEsol, and along the soft and polar ones (11 in r²SCAN+rVV10 and 12 in the LDA) in the others, with PBEsol's between the rest. Optical permittivities and Born charges are by perturbation theory, which VASP doesn't have for meta-GGAs. So each permittivity that is labelled r²SCAN+rVV10 has that functional's structure and forces, but PBEsol's optical part and Born charges on that structure. For fields of 1 MV/cm, the atoms are relaxed at fixed strain under the field's forces on their zero-field Born charges, with the symmetry that the field leaves. Gaps are on a finer mesh through Γ. A hybrid's is for the r²SCAN+rVV10 structure, as PBEsol's gap there plus the hybrid's change from it on a coarse mesh. The dielectric-dependent hybrid is PBE0 with its share of exact exchange set to 1 over PBEsol's mean optical permittivity there.", "definitions": "Permittivities are relative and at fixed strain, for one domain with classical ions at 0 K, and have no part from moving walls, hopping defects or carriers. a, b and c are the conventional axes of the ideal rutile structure, as this cell deforms them. Where it shears them, values along a, b and c are along the three perpendicular directions that lie nearest to them. A mean is a third of the trace. A numerical range is for every force constant being 0.1 eV/Å² stiffer or softer, and a permittivity is given as over a value where a direction that carries a dipole is too flat to resolve. The permittivity between two fields is the change in electric displacement over the change in field, each applied to the relaxed cell. An axis's soft mode is the lowest transverse vibration that gives at least a tenth of the ions' permittivity along it, or else the one that gives most. Where several give about a tenth, a slight change in the forces can change which that is. Even with no strain, a film's plane can split equal vibrations, and so their share. A negative frequency is an imaginary one. A polar distortion is one that allows a polarisation which the ions on their ideal sites wouldn't, and may be only a dopant's off-centring. Shifts are from the nearest ideal sites, less the anions' mean shift. Their polarisation has no part from the electrons, and includes that of the atoms that move around a dopant or vacancy, which isn't ferroelectricity. Space groups hold within 0.012 Å, and coordinations are Hoppe's effective ones. A cell's framework is the bonds of the cations on Ti's sites, up to 1.3 times each one's mean length. The cell counts as its phase while it keeps most of the ideal framework's bonds, gains few others, and keeps roughly its shape, so it may be tilted, distorted, or rebuilt around a dopant.", "known_errors": ["Against measurements, where the first method is judged by marks that were set beforehand. In these checks alone, a cell with any polar distortion counts as having a 1/ε of 0, since none of the measured crystals is ferroelectric.", "1/ε of rutile, anatase, SnO₂ and GeO₂ at room temperature, in r²SCAN+rVV10, PBEsol and the LDA: 7 values are off by a mean 27%, 31% and 21%, or with signs −23%, −31% and −19% (mark 20%). That misses.", "1/ε of rutile, titanates and BaZrO₃ under 50 K, in r²SCAN+rVV10, PBEsol and the LDA: 6 values are off by a mean 32%, 49% and 31%, or with signs −27%, −49% and −2.7% (mark 20%). That misses.", "1/ε between undoped oxides or their axes, in r²SCAN+rVV10, PBEsol and the LDA: 20 changes are off by 23%, 24% and 26% of their mean size (mark 50%); the sign is right in 20, 20 and 20 of 20 (mark 80%). That passes. Scored again afterwards, with each polar cell's own permittivity: 20 changes are off by 24%, 26% and 26% of their mean size; the sign is right in 20, 19 and 20 of 20.", "1/ε with doping or alloying, in rutile, perovskites and MgO, where Al in rutile has only a sign, in r²SCAN+rVV10, PBEsol and the LDA: 7 changes are off by 132%, 122% and 136% of their mean size (mark 50%); the sign is right in 8, 5 and 7 of 10 (mark 80%). That misses. Scored again afterwards, with each polar cell's own permittivity: 7 changes are off by 62%, 72% and 63% of their mean size; the sign is right in 8, 6 and 7 of 10.", "Anatase's soft mode under strain, with no measurement on strained rutile, in r²SCAN+rVV10, PBEsol and the LDA: 3 changes are off by 113%, 121% and 62% of their mean size (mark 50%); the sign is right in 3, 3 and 3 of 3 (mark 100%). That misses.", "SrTiO₃'s permittivity between ±1 MV/cm at room temperature, from a fit that is probably extrapolated, and which of two directions in rutile a field lowers more, in r²SCAN+rVV10, PBEsol and the LDA: 1 value is off by 39%, 54% and 17%, or with signs 39%, 54% and 17% (mark 30%); the sign is right in 1, 1 and 1 of 1 (mark 100%). That misses.", "Undoped oxides' soft modes at room temperature, in r²SCAN+rVV10, PBEsol and the LDA: 11 values are off by a mean 17%, 27% and 15%, or with signs −14%, −27% and −9% (mark 15%). That misses.", "Lattice constants from rutile to RuO₂, IrO₂ and SnO₂, in r²SCAN+rVV10, PBEsol and the LDA: 6 changes are off by 10%, 17% and 16% of their mean size (mark 20%); the sign is right in 6, 6 and 6 of 6 (mark 100%). That passes.", "Undoped oxides' lattice constants at room temperature, in r²SCAN+rVV10, PBEsol and the LDA: 12 values are off by a mean 0.2%, 0.3% and 1.2%, or with signs −0.2%, −0.3% and −1.2% (mark 0.5%). That passes.", "Undoped oxides' optical permittivity, which for the first method is PBEsol's on its structure, in r²SCAN+rVV10, PBEsol and the LDA: 7 values are off by a mean 15%, 16% and 15%, or with signs 15%, 16% and 15% (mark 10%). That misses.", "Undoped oxides' gaps, mostly optical ones, in HSE06, the dielectric-dependent hybrid, r²SCAN+rVV10, PBEsol and the LDA: 18 values are off by a mean 8%, 6%, 29%, 42% and 40%, or with signs −2.6%, 3.0%, −29%, −42% and −40% (mark 10%); 11 changes are off by 38%, 20%, 38%, 48% and 43% of their mean size (mark 50%); the sign is right in 10, 11, 10, 9 and 10 of 11 (mark 80%). That passes.", "Undoped rutile TiO₂ is much too soft here. Its permittivity in r²SCAN+rVV10 is about 270 along a and 440 along c, against a measured 90 and 167 at room temperature, and 115 and 251 at 4 K (Samara and Peercy). So it probably turns polar too readily with strain or dopants. In PBEsol even the stress-free crystal distorts, by its vibration at (½, ½, ¼), which the real one doesn't.", "A ferroelectric cell's permittivity is that of one frozen domain. So a dopant or strain that makes it more polar can lower it here, and yet raise it at room temperature, by bringing the Curie point nearer. No such permittivity has a check against measurements.", "A finer k-mesh moved a soft mode's force constant by up to 0.1 eV/Å² in rutile, anatase and SrTiO₃, which is about 3% of a permittivity of 100, and 30% of one of 1,000. Equivalent axes can differ by as much. Four cases were repeated whole on finer meshes, which moved their gaps by under 1%.", "In the first 63 repeats in Quantum ESPRESSO, with other potentials, PBEsol's 1/ε differed by a median 3%. Soft crystals differed more: KTaO₃'s permittivity was about 330 here and 2,500 there, and BaO's 109 and 75.", "A doped cell is one arrangement, and not an average over them. So the arrangement, and the cell's shape, can decide the sign of a change, and of a trend with the share.", "The learned potential slightly favours polar forms. Of the first 135 cells that were searched again from another seed, two ended lower, by 1 and 4 meV per formula unit. "], "doubts": ["Some of these results are doubtful; see the notes after them."], "static_permittivity_normal_to_the_film": {"r²SCAN+rVV10": 55.2, "PBEsol": 57.3, "LDA": 45.3}, "static_permittivity_along_a_b_c": {"r²SCAN+rVV10": [47.8, 43.2, 48.1], "PBEsol": [47.2, 45.1, 43.9], "LDA": [41.2, 38.6, 47.0]}, "mean_static_permittivity": {"r²SCAN+rVV10": 46.4, "PBEsol": 45.4, "LDA": 42.3}, "principal_static_permittivities": {"r²SCAN+rVV10": [31.0, 50.4, 57.6], "PBEsol": [31.8, 45.9, 58.5], "LDA": [31.0, 44.7, 51.2]}, "optical_permittivity_along_a_b_c": {"PBEsol on the r²SCAN+rVV10 structure": [5.45, 5.18, 5.87], "PBEsol": [5.37, 5.11, 5.78], "LDA": [5.46, 5.2, 5.88]}, "normal to the film": {"static_permittivity's_numerical_range": {"r²SCAN+rVV10": [52.7, 58.0], "PBEsol": [54.4, 60.8], "LDA": [43.7, 47.0]}, "permittivity_between_fields_of_±1_MV_per_cm": {"r²SCAN+rVV10": 52.3, "PBEsol": 54.2, "LDA": 44.6}, "polarisation_gained_in_each_field_uC_per_cm2": {"r²SCAN+rVV10": [4.5, 4.58], "PBEsol": [4.25, 5.16], "LDA": [3.63, 4.09]}, "energy_stored_in_each_field_J_per_cm3": {"r²SCAN+rVV10": [2.17, 2.22], "PBEsol": [1.99, 2.54], "LDA": [1.77, 2.06]}}, "soft_mode_along_a_b_c_per_cm": {"r²SCAN+rVV10": [95, 95, 80], "PBEsol": [81, 87, 81], "LDA": [95, 95, 78]}, "its_share_of_the_ions'_permittivity": {"r²SCAN+rVV10": [0.24, 0.37, 0.37], "PBEsol": [0.13, 0.34, 0.24], "LDA": [0.1, 0.19, 0.32]}, "the_cell's_lowest_and_highest_optical_vibration_per_cm": {"PBEsol": [82, 833]}, "gap_eV": {"r²SCAN+rVV10": 2.71, "PBEsol": 2.34, "LDA": 2.31, "HSE06": 3.94, "dielectric-dependent hybrid": 4.05}, "dielectric-dependent_hybrid's_share_of_exact_exchange": 0.182, "space_group": {"r²SCAN+rVV10": "P1, with a polar distortion", "PBEsol": "P1, with a polar distortion", "LDA": "P1, with a polar distortion"}, "a_b_c_A": {"r²SCAN+rVV10": [4.583, 4.486, 3.201], "PBEsol": [4.59, 4.486, 3.212], "LDA": [4.552, 4.444, 3.192]}, "angles_deg": {"r²SCAN+rVV10": [89.5, 89.5, 93.6], "PBEsol": [89.6, 89.6, 93.9], "LDA": [89.6, 89.6, 94.1]}, "volume_per_formula_unit_A3": {"r²SCAN+rVV10": 32.84, "PBEsol": 32.99, "LDA": 32.2}, "mean_polar_shift_of_Ti_along_a_b_c_A": {"r²SCAN+rVV10": [0.027, -0.004, 0.089], "PBEsol": [0.034, -0.003, 0.093], "LDA": [0.027, -0.002, 0.094]}, "polarisation_of_the_ions'_shifts_by_formal_charges_uC_per_cm2": {"r²SCAN+rVV10": 11.2, "PBEsol": 12.0, "LDA": 12.0}, "as_a_film": {"normal_along_a_b_c": [0.7, 0.71, -0.01], "electrode's_a_c_A": {"r²SCAN+rVV10": [4.747, 3.201], "PBEsol": [4.769, 3.211], "LDA": [4.724, 3.192]}, "strain_of_a_c_that_sets_the_plane_percent": {"r²SCAN+rVV10": [4.71, 8.37], "PBEsol": [4.86, 8.95], "LDA": [4.9, 9.05]}, "mean_stress_in_the_plane_GPa": {"r²SCAN+rVV10": 15.2, "PBEsol": 13.3, "LDA": 15.7}, "energy_over_the_stress-free_cell_meV_per_formula_unit": {"r²SCAN+rVV10": 284.8, "PBEsol": 275.1, "LDA": 314.3}}, "what_explains_them_in_r²SCAN+rVV10": {"by_element": {"Al": {"mean_bond_A": 1.916, "shortest_bond_A": 1.819, "coordination": 5.3, "largest_shift_A": 0.37, "mean_PBEsol_born_charge_along_a_b_c_e": [3.41, 3.22, 3.65]}, "Ti": {"mean_bond_A": 1.902, "shortest_bond_A": 1.763, "coordination": 4.4, "largest_shift_A": 0.45, "mean_PBEsol_born_charge_along_a_b_c_e": [5.07, 4.74, 5.53]}, "O": {"largest_shift_A": 0.36, "mean_PBEsol_born_charge_along_a_b_c_e": [-2.48, -2.33, -2.7]}}, "framework's_bonds": {"ideal": 45, "lost": 4, "new": 0}, "cations_on_the_sites_beside_each_anion_vacancy": ["Al Ti Ti"], "valence_edge": {"over_the_mean_potential_at_the_oxygen_cores_eV": 122.51, "elements'_shares": {"O": 0.97}}, "conduction_edge": {"over_the_mean_potential_at_the_oxygen_cores_eV": 125.22, "elements'_shares": {"Ti": 0.94, "O": 0.05}}}, "changes": {"from": "rutile TiO₂ with 2 Al for Ti and 1 O vacancy in 8 formula units, in the lowest arrangement found, as a (110) film at 0% biaxial strain", "1000 over the static permittivity normal to the film": {"r²SCAN+rVV10": -14.5, "PBEsol": -17.3, "LDA": -6.6, "methods_agree_on_the_sign": "yes"}, "1000 over the mean static permittivity": {"r²SCAN+rVV10": -2.2, "PBEsol": 0.0, "LDA": 0.6, "methods_agree_on_the_sign": "no"}, "the permittivity between fields of ±1 MV/cm normal to the film": {"r²SCAN+rVV10": 21.1, "PBEsol": 25.3, "LDA": 8.8, "methods_agree_on_the_sign": "yes"}, "the gap, in eV": {"r²SCAN+rVV10": 0.14, "PBEsol": 0.17, "LDA": 0.17, "HSE06": 0.14, "dielectric-dependent hybrid": 0.27, "methods_agree_on_the_sign": "yes"}}, "r²SCAN+rVV10_structure": {"cell_A": [[4.482, 4.293, 0.043], [4.676, -4.676, 0.0], [-4.603, 0.168, -6.424]], "fractional_positions": {"Al": "0.3640 0.8827 0.7304; 0.8761 0.4022 0.8033", "Ti": "0.1290 0.6597 0.2692; 0.3157 0.2416 0.5040; 0.5774 0.0727 0.1885; 0.9924 0.0514 0.0044; 0.7528 0.6814 0.5030; 0.4667 0.5176 0.9621", "O": "0.3601 0.1842 0.7347; 0.3630 0.5630 0.7288; 0.0516 0.7610 0.5039; 0.4492 0.7560 0.5040; 0.1374 0.3194 0.2583; 0.1337 0.9486 0.2758; 0.1964 0.5146 0.0149; 0.8934 0.1146 0.7920; 0.8730 0.6445 0.7371; 0.6088 0.2381 0.5208; 0.6539 0.4021 0.2843; 0.2834 0.9794 0.9666; 0.6744 0.9838 0.9725; 0.6034 0.8150 0.2205; 0.7992 0.5164 0.0209"}}, "notes_on_the_results": {"doubts": ["Since the film keeps the shear of its dopants' order, lengths in its plane differ by up to 1.5% in r²SCAN+rVV10 from those of an unsheared film on that electrode, whose permittivity could differ by tens of percent.", "In r²SCAN+rVV10, PBEsol and the LDA the cell is polar, so its permittivity may be a frozen ferroelectric's, and far from that at room temperature."]}, "run_times": ["a search with the learned potential PET-MAD, 3 runs (12 to 23 atoms): 35 to 117 s each on 16 vCPUs (AMD EPYC, Intel Xeon).", "a search with the learned potential PET-MAD (23 atoms): 110 s on 32 vCPUs (Intel Xeon).", "PBEsol relaxation in VASP, 10 runs (12 to 23 atoms): 138 to 295 s each on 16 vCPUs (AMD EPYC, Intel Xeon).", "PBEsol forces on displaced atoms in VASP, 16 runs (23 atoms): 653 to 1,400 s each on 16 vCPUs (AMD EPYC, Intel Xeon).", "r²SCAN+rVV10 relaxation in VASP, 3 runs (12 to 23 atoms): 706 to 969 s each on 16 vCPUs (AMD EPYC).", "PBEsol permittivity and Born charges by perturbation theory in VASP, 3 runs (23 atoms): 661 to 1,410 s each on 16 vCPUs (AMD EPYC, Intel Xeon).", "r²SCAN+rVV10 forces on displaced atoms in VASP, 11 runs (23 atoms): 610 to 909 s each on 16 vCPUs (AMD EPYC, Intel Xeon).", "r²SCAN+rVV10 relaxation under constant forces in VASP, 2 runs (23 atoms): 1,065 to 1,278 s each on 16 vCPUs (AMD EPYC).", "r²SCAN+rVV10 levels on a fine mesh in VASP (23 atoms): 398 s on 16 vCPUs (Intel Xeon).", "PBEsol relaxation under constant forces in VASP, 2 runs (23 atoms): 240 to 267 s each on 16 vCPUs (AMD EPYC, Intel Xeon).", "PBEsol levels on a fine mesh in VASP, 3 runs (23 atoms): 214 to 282 s each on 16 vCPUs (AMD EPYC).", "LDA relaxation in VASP, 3 runs (12 to 23 atoms): 231 to 656 s each on 16 vCPUs (AMD EPYC, Intel Xeon).", "LDA forces on displaced atoms in VASP, 5 runs (23 atoms): 121 to 824 s each on 16 vCPUs (AMD EPYC, Intel Xeon).", "LDA permittivity and Born charges by perturbation theory in VASP (23 atoms): 1,101 s on 16 vCPUs (AMD EPYC).", "LDA relaxation under constant forces in VASP, 2 runs (23 atoms): 209 to 286 s each on 16 vCPUs (AMD EPYC).", "LDA levels on a fine mesh in VASP (23 atoms): 143 s on 16 vCPUs (Intel Xeon).", "HSE06 single point in VASP, 2 runs (23 atoms): 455 to 663 s each on 32 vCPUs (AMD EPYC).", "dielectric-dependent hybrid single point in VASP (23 atoms): 616 s on 32 vCPUs (AMD EPYC)."]}